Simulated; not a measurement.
{"formula": "ZnSb2O6", "space_group": "P4_2/mnm", "property": "the gap and the moments in a hybrid functional", "method": {"name": "a hybrid functional, starting from the crystal as relaxed in r²SCAN", "program": "dft", "settings": {"hybrid": "B3LYP"}, "run_in": "B3LYP", "as_run": ["The DFT code calculated the crystal as relaxed in r²SCAN, with no atom moved, in B3LYP, which has 20% exact exchange at every range, with parameters fitted to molecules."], "in_general": "Bands and any moments are made self-consistent in the hybrid from the ground state's magnetic order, with atoms held and without spin–orbit coupling. The less a crystal screens, the more exact exchange it needs. In our tests against 125 nonmagnetic solids' measured gaps, HSE06 was mostly nearer where PBE0 gave under 5 eV, which averaged 0.5 too wide. PBE0 was nearer above. Beyond 6.5 eV both fell short. The DFT code gives the levels and the moments, and our own scripts find the band edges among them."}, "notes": ["The DFT code calculated the crystal as relaxed in r²SCAN, with no atom moved, in B3LYP, which has 20% exact exchange at every range, with parameters fitted to molecules."], "structure": {"cell": {"a": 4.682, "c": 9.294}, "sites": [["Zn", "2a", 0, 0, 0], ["Sb", "4e", 0, 0, 0.3322], ["O", "4f", 0.3111, 0.3111, 0], ["O", "8j", 0.3007, 0.3007, 0.3267]], "relaxed_in": "r²SCAN", "starting_structure": "a measured one from the Crystallography Open Database"}, "values": {"band_gap_by_B3LYP_in_eV": 3.0}, "notes_on_the_results": {"notes": ["Band gap (B3LYP): 3.00 eV, direct, at Γ. r²SCAN's own gap is 1.65 eV, from a point near k = (0.43, 0, 0) to Γ, and its least direct gap is 1.67 eV. Here k is in the reciprocal axes of the conventional cell."]}, "run_times": {"this_calculation": ["B3LYP single point with band energies (18 atoms, 75 k-points, bands at 6 k-points): 21 s on 16 vCPUs (AMD EPYC)."]}}